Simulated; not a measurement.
{"formula": "RbBiMn2Cl8", "space_group": "P-1", "property": "magnetic ground state among collinear orders", "method": {"name": "r²SCAN+U+rVV10 (U = 1.7 eV on Mn)", "program": "dft", "known_error": "On oxides and halides with a U in our tests, it told rightly whether a magnet has a net moment or is an antiferromagnet in 158 of 184, missed measured ordered moments by 0.3 μB on average, and gave an order to 10 of 11 that really have none. Its competing phases and elements may have used any of our builds. Put on one zero, their energies agreed within 0.13 meV per atom in nine of ten, but about one magnetic run in fifty ended in another state."}, "notes": ["The moments are spins alone, and a site's is that within a sphere whose radius is about 0.4 of its atom's shortest bond.", "A label such as Cl4 counts that element's sites, in the structure's order.", "The values with spin–orbit coupling rest on a further run, with no atom moved and the spins started along c. All the others leave it out.", "In our tests on five chlorides and bromides, the gap in r²SCAN with a U was up to 1.5 eV too narrow.", "With spin–orbit coupling a gap in r²SCAN+U+rVV10 is usually too narrow, so it needn't be nearer the real one than the gap without."], "caution": "Some of these results are doubtful; see the notes after them.", "structure": {"cell": {"a": 6.252, "b": 6.434, "c": 8.95, "alpha": 75.52, "beta": 79.16, "gamma": 79.99}, "sites": [["Rb", "1a", 0, 0, 0], ["Bi", "1b", 0, 0, 0.5], ["Mn", "2i", 0.4683, 0.4549, 0.2181], ["Cl", "2i", 0.1489, 0.6859, 0.7433], ["Cl", "2i", 0.2461, 0.7831, 0.2905], ["Cl", "2i", 0.3185, 0.2463, 0.4773], ["Cl", "2i", 0.3925, 0.2744, 0.0307]], "relaxed_in": "r²SCAN+U+rVV10 (U = 1.7 eV on Mn)", "starting_structure": "a calculated one from the Alexandria database"}, "values": {"magnetic_order": "antiferromagnetic", "kind_of_order_is_decided_in_this_method": true, "net_moment_μB_per_formula_unit": 0.0, "site_moments_μB": {"Mn": [4.4, -4.4], "Cl4": [0.05, -0.05]}, "with_spin_orbit": {"sizes_of_spin_moments_μB": {"Mn": 4.4}}, "without_it_on_the_same_k_points": {"sizes_of_spin_moments_μB": {"Mn": 4.4}}, "list_of_orders": [{"order": "the ground state's order (spins opposed in none of the Mn–Mn pairs at 3.75 Å, all at 5.32 Å, all at 6.25 Å and all at 6.43 Å)", "energy_meV_per_magnetic_atom": -2.1}, {"order": "spins opposed in none of the Mn–Mn pairs at 3.75 Å, none at 5.32 Å, all at 6.25 Å and none at 6.43 Å", "energy_meV_per_magnetic_atom": -2.0}, {"order": "spins opposed in none of the Mn–Mn pairs at 3.75 Å, none at 5.32 Å, none at 6.25 Å and all at 6.43 Å", "energy_meV_per_magnetic_atom": -1.8}, {"order": "spins opposed in none of the Mn–Mn pairs at 3.75 Å, all at 5.32 Å, none at 6.25 Å and none at 6.43 Å", "energy_meV_per_magnetic_atom": -1.7}, {"order": "parallel spins", "energy_meV_per_magnetic_atom": 0}, {"order": "spins opposed in all of the Mn–Mn pairs at 3.75 Å, none at 5.32 Å, all at 6.25 Å and none at 6.43 Å", "energy_meV_per_magnetic_atom": 0.2}]}, "ground_state": {"method": "r²SCAN+U+rVV10", "program": "dft", "energy_above_hull_meV_per_atom": 81}, "notes_on_the_results": {"notes": ["By their coarse meshes of k-points, the list's energies can be several meV off.", "The crystal's relaxation moved far from the starting structure.", "Spins are parallel out to 3.75 Å, and opposed in all of the Mn–Mn pairs at 5.32 Å and in all at 6.25 Å. The spins form (1 −1 1) layers 1.7 to 1.9 Å apart, two up and two down.", "This is the lowest state found from 21 collinear starts. The list's distances and energies, per Mn, are from rougher runs with fewer k-points, on the structure relaxed from parallel spins. With the full k-points, and relaxed only where that promised a gain, this state lies 2.1 meV per Mn below parallel spins. Relaxing this order promised next to no gain, so its structure is the one to which the parallel start relaxed. The list leaves out further states, from −0.9 up."]}}